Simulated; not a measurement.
{"series": "Capture at the (+3/+2) level of defects on a site of Ti in tetragonal SrTiO₃", "what_changes": "the atom that is put in", "about": "These values are gathered from the members' own records, and the series may have further members that aren't given here. A pair of members is compared in the methods that have both. The methods disagree on it if two put it in opposite orders, each by more than any stated margin, and it's otherwise too close to tell if one is within that margin. Signs are counted likewise. A percentage is null where the mean size is within the margin. Agreement between methods doesn't show that they're right.", "quantities": [{"quantity": "the level above the valence band, in eV", "methods_and_checks": ["DFT, in supercells of 120 to 224 sites, with the screened hybrid HSE06, r²SCAN with 1/ε∞ of exact exchange (DD-r²SCAN), the middle-range hybrid HISS and plain r²SCAN. Each has its own band edges and its own curves, along the line between the two charges' minima. A small v is a vacancy. HSE06's levels passed their lab check, missing 55 measured ones, mostly in Si, Ge and GaN, by 0.13 eV on average (10% of the gap), while HISS's and r²SCAN's failed it. HSE06's differences within a host missed by 0.14 eV, nearly their own mean size, its only three in oxides were about 0.4 eV too shallow, and no gate oxide or silicon nitride was checked."], "members": [{"member": "Tc_Ti", "note": "Its own record has further notes.", "HSE06": 1.17, "DD-r²SCAN": 1.3, "HISS": 1.2, "r²SCAN": 0.87}, {"member": "Re_Ti", "note": "Its own record has further notes.", "HSE06": 2.09, "DD-r²SCAN": 2.21, "HISS": 2.26, "r²SCAN": 1.61}, {"member": "Os_Ti", "note": "Its own record has further notes.", "HSE06": 1.06, "DD-r²SCAN": 1.16, "HISS": 1.16, "r²SCAN": 0.68}], "agreement": {"margin": 0.03, "all methods": {"on_each_member's_sign": {"agree": 3, "disagree": 0}, "on_each_pair's_order": {"agree": 3, "disagree": 0}}, "DD-r²SCAN against HSE06": {"on_each_member's_sign": {"agree": 3, "disagree": 0}, "on_each_pair's_order": {"agree": 3, "disagree": 0}, "mean_difference": 0.117, "mean_absolute_difference_as_percent_of_the_mean_size": 8.1, "mean_absolute_difference_in_changes_between_members_as_percent_of_their_mean_size": 2.9}, "HISS against HSE06": {"on_each_member's_sign": {"agree": 3, "disagree": 0}, "on_each_pair's_order": {"agree": 3, "disagree": 0}, "mean_absolute_difference_as_percent_of_the_mean_size": 6.9, "mean_absolute_difference_in_changes_between_members_as_percent_of_their_mean_size": 13.6}, "r²SCAN against HSE06": {"on_each_member's_sign": {"agree": 3, "disagree": 0}, "on_each_pair's_order": {"agree": 3, "disagree": 0}, "mean_difference": -0.387, "mean_absolute_difference_as_percent_of_the_mean_size": 26.9, "mean_absolute_difference_in_changes_between_members_as_percent_of_their_mean_size": 17.5}}}, {"quantity": "the mean of the two charges' relaxation energies, in eV", "methods_and_checks": ["DFT, in supercells of 120 to 224 sites, with the screened hybrid HSE06, r²SCAN with 1/ε∞ of exact exchange (DD-r²SCAN), the middle-range hybrid HISS and plain r²SCAN. Each has its own band edges and its own curves, along the line between the two charges' minima. A small v is a vacancy. These missed their lab check: 20 in HSE06, mostly in GaN, were too large by 0.17 eV on average (53% of their mean), as an offset and not a factor, though changes within a host were good to 28%."], "members": [{"member": "Tc_Ti", "note": "Its own record has further notes.", "HSE06": 0.9, "DD-r²SCAN": 0.88, "HISS": 0.99, "r²SCAN": 0.74}, {"member": "Re_Ti", "note": "Its own record has further notes.", "HSE06": 0.95, "DD-r²SCAN": 0.95, "HISS": 1.05, "r²SCAN": 0.76}, {"member": "Os_Ti", "note": "Its own record has further notes.", "HSE06": 0.84, "DD-r²SCAN": 0.83, "HISS": 0.93, "r²SCAN": 0.7}], "agreement": {"margin": 0.03, "all methods": {"on_each_member's_sign": {"agree": 3, "disagree": 0}, "on_each_pair's_order": {"agree": 2, "disagree": 0, "too_close_to_tell": 1}}, "DD-r²SCAN against HSE06": {"on_each_member's_sign": {"agree": 3, "disagree": 0}, "on_each_pair's_order": {"agree": 3, "disagree": 0}, "mean_difference": -0.01, "mean_absolute_difference_as_percent_of_the_mean_size": 1.1, "mean_absolute_difference_in_changes_between_members_as_percent_of_their_mean_size": 18.2}, "HISS against HSE06": {"on_each_member's_sign": {"agree": 3, "disagree": 0}, "on_each_pair's_order": {"agree": 3, "disagree": 0}, "mean_difference": 0.0933, "mean_absolute_difference_as_percent_of_the_mean_size": 10.4, "mean_absolute_difference_in_changes_between_members_as_percent_of_their_mean_size": 9.1}, "r²SCAN against HSE06": {"on_each_member's_sign": {"agree": 3, "disagree": 0}, "on_each_pair's_order": {"agree": 2, "disagree": 0, "too_close_to_tell": 1}, "mean_difference": -0.163, "mean_absolute_difference_as_percent_of_the_mean_size": 18.2, "mean_absolute_difference_in_changes_between_members_as_percent_of_their_mean_size": 45.5}}}, {"quantity": "the classical barrier to capturing an electron, in eV, where the level is in the gap and the curves give one under 2.5", "methods_and_checks": ["DFT, in supercells of 120 to 224 sites, with the screened hybrid HSE06, r²SCAN with 1/ε∞ of exact exchange (DD-r²SCAN), the middle-range hybrid HISS and plain r²SCAN. Each has its own band edges and its own curves, along the line between the two charges' minima. A small v is a vacancy. These missed their lab check: half of 16 in HSE06 were 0.12 to 2.3 eV where the measured activation energy is under 0.09, so a high one doesn't show that the real capture is slow."], "members": [{"member": "Tc_Ti", "note": "Its own record has further notes. HSE06's, DD-r²SCAN's, HISS's and r²SCAN's rest on an extended curve."}, {"member": "Re_Ti", "note": "Its own record has further notes. HSE06's, DD-r²SCAN's, HISS's and r²SCAN's rest on an extended curve.", "HSE06": 0.03, "r²SCAN": 0.0}, {"member": "Os_Ti", "note": "Its own record has further notes. HSE06's, DD-r²SCAN's, HISS's and r²SCAN's rest on an extended curve."}]}, {"quantity": "the classical barrier to capturing a hole, in eV, where the level is in the gap and the curves give one under 2.5", "methods_and_checks": ["DFT, in supercells of 120 to 224 sites, with the screened hybrid HSE06, r²SCAN with 1/ε∞ of exact exchange (DD-r²SCAN), the middle-range hybrid HISS and plain r²SCAN. Each has its own band edges and its own curves, along the line between the two charges' minima. A small v is a vacancy. These missed their lab check: half of 16 in HSE06 were 0.12 to 2.3 eV where the measured activation energy is under 0.09, so a high one doesn't show that the real capture is slow."], "members": [{"member": "Tc_Ti", "note": "Its own record has further notes.", "HSE06": 0.02, "DD-r²SCAN": 0.05, "HISS": 0.01, "r²SCAN": 0.01}, {"member": "Re_Ti", "note": "Its own record has further notes."}, {"member": "Os_Ti", "note": "Its own record has further notes. HSE06's, DD-r²SCAN's and HISS's rest on an extended curve.", "HSE06": 0.02, "DD-r²SCAN": 0.04, "HISS": 0.02, "r²SCAN": 0.0}]}]}